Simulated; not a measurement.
{"formula": "As2O5", "space_group": "P4_12_12", "property": "point defect", "of": {"defect": "Ge on As's site", "site": ["As", "4a", 0.0978, 0.0978, 0]}, "method": {"name": "r²SCAN supercell at one k-point, searched from several starting structures in PBEsol, corrected for its size, and set against HSE06's band edges", "program": "VASP 6.6.1, with our DFT code for the band edges and the permittivity, and pydefect 0.10.1 for the correction", "known_error": "Twenty-four acceptors' levels were 0.26 eV from measured ones on average, and mostly too deep, and localised holes were up to 0.8 eV too deep; formation energies were 0.5 eV off for Schottky and Frenkel pairs, nearly all in halides, and a like calculation of neutral oxygen vacancies was 0.8 eV off."}, "notes": ["Charges from +1 to −1 were calculated, in a supercell of 84 atoms whose images lie 9.8 Å apart. There, at one mean-value k-point, away from Γ, VASP relaxed eleven defect structures with PBEsol, and then, with r²SCAN, the best at each charge that the defect held. A relaxation stops, often at its first step in the second functional, once it is predicted to gain under 4 meV more in the first or 8 meV in the second, and that gain is counted. One that runs out of steps may have up to 50 meV left. The size correction (after Kumagai and Oba) uses a static permittivity of 8.1 to 10.7 by axis. Of two sites it is on the one that is lowest at a charge of −1, by 0.28 eV in PBEsol. Its other charges were started only there, and on another site its levels may differ.", "This Ge has no valence electron left to give once the defect's charge is −1, so at +1 the further holes are on the host's atoms. Only the nearest neighbours are listed, so longer bonds may be left out. HSE06 often makes so wide a gap too narrow, by a few tenths of an eV or, in the widest, by over 2 eV, so levels may lie further from one edge or both than is given, and one just inside the true gap may be missed. The edges' error also passes into the formation energies of charged states, and of those with a shallow or localised carrier.", "The remaining notes are on the crystal's structure and ground state.", "A measured crystal that otherwise matches it is reported with a distortion to a lower symmetry, which the calculated one lacks.", "The gap in r²SCAN is typically 20 to 30% too narrow, by our tests."], "caution": "Some of these results are doubtful; see the notes after them.", "values": {"host_band_gap_eV": 3.69, "stable_charges": [1, 0, -1], "transition_levels": [{"charges": "+1/0", "above_valence_band_eV": null, "below_conduction_band_eV": null}, {"charges": "0/-1", "above_valence_band_eV": 1.52, "below_conduction_band_eV": 2.16, "kind": "hole localised at the defect"}], "formation_energy_with_fermi_level_at_valence_band_top_eV": {"+1": 1.67, "0": 1.79, "-1": 3.31}, "formation_energy_with_fermi_level_in_mid_gap_eV": 1.47, "growth_for_these_energies": {"chemical_potentials_from_elements_at_0_K_eV": {"Ge": -3.58, "As": -1.65}, "in_equilibrium_with": ["solid AsO₂ from the Materials Project", "solid GeAs₂O₇ (structure by analogy)"]}, "unpaired_electrons": {"+1": 0, "0": 1, "-1": 0}, "capture_of_a_carrier": {"charge_before": 0, "captures": "electron", "zero_phonon_line_eV": 2.16, "relaxation_energy_eV": 1.3, "mean_phonon_energy_meV": 64, "huang_rhys_factor": 20.4, "classical_barrier_to_nonradiative_capture_eV": 0.14, "emission_peak_if_radiative_eV": 0.86, "emission_width_at_300_K_eV": 0.74}}, "structure": {"cell": {"a": 8.609, "c": 4.634}, "sites": [["As", "4a", 0.0978, 0.0978, 0], ["As", "4a", 0.7159, 0.7159, 0], ["O", "4a", 0.4444, 0.4444, 0], ["O", "8b", 0.0244, 0.7552, 0.6742], ["O", "8b", 0.1554, 0.264, 0.7692]], "relaxed_in": "r²SCAN", "starting_structure": "a measured one from the Crystallography Open Database"}, "ground_state": {"method": "r²SCAN", "program": "our DFT code", "energy_above_hull_meV_per_atom": 0, "magnetic_order": "none"}, "notes_on_the_results": {"notes": ["Aligned by the mean electrostatic potential, HSE06's valence-band top lies 0.91 eV below r²SCAN's, and its conduction-band bottom 0.38 eV above r²SCAN's, whose gap is 2.39 eV with the supercell's settings. Unless it is said below, a deep level stays put while those edges move, so its depth changes by that edge's shift.", "The level (+1/0) isn't settled, since if the localised hole comes out too deep, it comes out too near the valence band. The crossing (+1/−1) doesn't depend on that, and lies 0.82 eV above the valence-band top. At the level (0/−1) the hole is localised on a single O (one with 1 As and 1 Ge neighbours). Its energy is taken from the orbital that it empties, in the distorted cell with that orbital filled, since r²SCAN would spread it out, and moves with the valence-band top from r²SCAN to HSE06.", "At a charge of −1, it has 6 O at 1.85 to 1.89 Å, where As had 6 O at 1.79 to 1.85 Å. At a charge of +1, it has 6 O at 1.79 to 1.94 Å, where As had 6 O at 1.79 to 1.85 Å, and lies 0.3 Å off the site, and two O have formed a bond of 1.53 Å. At a charge of 0 the defect has the localised hole. 76% of its orbital is on one O. The O's bond to As, of 1.74 Å, lengthens by 0.10 Å, and its bond to Ge, of 1.85 Å, lengthens by 0.12 Å.", "By these energies the crystal can't form from O₂ at 1000 K and 1 bar (−1.10 eV for O), so the growth that needs the least of that gas is taken, whether or not it is the best.", "At a charge of 0 the defect can capture an electron from the conduction-band bottom, which frees 2.16 eV. The atoms then move, by 2.4 amu^½ Å in mass-weighted distance, and give 1.30 eV to phonons, so the emission peaks at 0.86 eV. Of that relaxation, 0.37 eV is the correction for the cell's size, mostly for the ions' polarisation beyond it. The motion and its forces are only those within the cell. By the forces that set off that motion, the phonons' mean energy is 64 meV, and so the Huang–Rhys factor is 20. That makes the band 0.68 eV wide at half its height in the cold, and 0.74 eV at 300 K. The two states' parabolas cross 0.14 eV up, which is the classical barrier to capture without light. Any error in HSE06's gap passes into these energies. Stiff modes rule the phonons' mean energy, so the Huang–Rhys factor is a lower bound. In our tests in GaN, this method's emission peaks were 0.15 to 0.9 eV too low.", "By this method a hole also traps itself in the perfect crystal, by 0.80 eV, so no more than the rest of its depth binds it to the defect.", "These numbers aren't settled, and are only for information. Counted from the valence-band top, the runs put the level (+1/0) at 0.12 eV.", "With the Fermi level less than 0.38 eV below the conduction-band bottom its energy is below zero, so it would form until it had pushed the Fermi level back."]}, "run_times": {"this_property": ["Our DFT code, r²SCAN single point (28 atoms, 24 k-points): 13 s on 4 vCPUs (AMD EPYC).", "Our DFT code, HSE06 single point (28 atoms, 45 k-points): 75 s on 16 vCPUs (AMD EPYC).", "Our DFT code, r²SCAN single point with band energies (28 atoms, 64 k-points, bands at 4 k-points): 26 s on 4 vCPUs (AMD EPYC).", "Our DFT code, r²SCAN DFPT Γ-point phonons, permittivity and Born charges with their ground state (28 atoms, 54 k-points, further k-points of its own for the field's response): 1.9 min on 16 vCPUs (AMD EPYC).", "pydefect, finite-size charge corrections, 16 runs: 2 to 3 s each on 4 vCPUs (AMD EPYC), summing to 37 s.", "Its runs, timed or not, include those on the perfect crystal, and any on an element, but not those behind its hull of competing phases."]}}